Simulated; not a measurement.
{"formula": "Y4Ni3Pt", "space_group": "Pmm2", "property": "plasma frequency and Fermi velocity", "method": {"name": "r²SCAN", "program": "The DFT code and BoltzTraP2 26.3.1", "known_error": "In our tests on 28 metals, its plasma frequencies missed the measured ones by 13% in the median and were mostly too high, most of all in the magnets Fe and FeSn, at 1.7 and 2.6 times the measured."}, "notes": ["BoltzTraP2 interpolated the bands from 1440 irreducible k-points. The sums over the Fermi surface are at 300 K, without spin–orbit coupling. The plasma frequency is Drude's, unscreened. All electrons are taken to have one mean free path λ, which isn't calculated. Correlations that make electrons heavier are left out."], "values": {"plasma_frequency_eV": 4.03, "rms_fermi_velocity_1e5_m_per_s": 4.18, "resistivity_times_mean_free_path_1e-16_ohm_m2": 13.6, "lowest_plasma_frequency_eV": 2.63, "highest_plasma_frequency_eV": 4.83, "resistivity_times_mean_free_path_along_best_axis_1e-16_ohm_m2": 9.68, "resistivity_times_mean_free_path_along_worst_axis_1e-16_ohm_m2": 31.0}, "structure": {"cell": {"a": 3.825, "b": 4.191, "c": 10.311}, "sites": [["Y", "1a", 0, 0, 0], ["Y", "1b", 0, 0.5, 0.2872], ["Y", "1c", 0.5, 0, 0.5037], ["Y", "1d", 0.5, 0.5, 0.7777], ["Ni", "1a", 0, 0, 0.708], ["Ni", "1b", 0, 0.5, 0.5751], ["Ni", "1c", 0.5, 0, 0.2231], ["Pt", "1d", 0.5, 0.5, 0.0658]], "relaxed_in": "r²SCAN", "starting_structure": "a calculated one from the Alexandria database"}, "ground_state": {"method": "r²SCAN", "program": "dft", "energy_above_hull_meV_per_atom": 5, "magnetic_order": "none"}, "notes_on_the_results": {"notes": ["The plasma frequency is 4.83 eV along b, 4.30 along a and 2.63 along c, with a root mean square of 4.03. On their own k-mesh, these sums have 0.73 states per eV and atom at the Fermi level.", "The resistivity times λ is 9.68 × 10⁻¹⁶ Ω m² along b, 11.9 along a and 31.0 along c, with a harmonic mean of 13.6."]}, "run_times": {"this_property": ["r²SCAN single point with band energies (8 atoms, 288 k-points, bands at 90 k-points): 31 s on 4 vCPUs (AMD EPYC).", "r²SCAN single point with band energies, 7 runs (8 atoms, 288 k-points): from 14 s (bands at 231 k-points) to 27 s (bands at 720 k-points) on 16 vCPUs (AMD EPYC), summing to 2.5 min.", "BoltzTraP2, band interpolation and Boltzmann transport, 4 runs (8 atoms, 6 bands): from 4 s (90 irreducible k-points) to 12 s (1,440 irreducible k-points) on 4 vCPUs (AMD EPYC), summing to 24 s.", "Together these used 44 vCPU-minutes."]}}